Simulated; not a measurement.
{"formula": "NiAuF", "space_group": "Cmc2_1", "property": "relaxed structure and formation energy", "method": {"name": "r²SCAN", "program": "dft", "known_error": "On oxides and halides in our tests, it missed measured formation enthalpies by 0.07 eV per atom and volumes by 1% on average. Its competing phases and elements may have used any of our builds. Put on one zero, their energies agreed within 0.13 meV per atom in nine of ten, but about one magnetic run in fifty ended in another state."}, "notes": ["A learned potential took the relaxation's first steps, and DFT finished it. No distortion of lower symmetry was looked for, except any that an order of spins or orbitals brings, so the crystal may be unstable against one.", "The values with spin–orbit coupling rest on a further run, with no atom moved and the spins started along c. All the others leave it out.", "The hull is built from a list of measured and predicted phases of these elements, in the same method. Most of those were relaxed by a learned potential and then loosely by DFT, which in a few left the potential's cell as it was.", "In our tests the cohesive energies of 22 transition metals missed by 0.4 eV per atom on average, and a compound carries its elements' errors in proportion.", "The states at the Fermi level are averaged over about 0.1 eV.", "The formation energy is relative to ferromagnetic fcc Ni, fcc Au and F₂ molecules.", "Our list of phases has no other structure of this formula, so none was compared.", "Without a U, r²SCAN can turn an insulating oxide or halide with moments into a metal.", "r²SCAN can give a metal moments that are too large, or that the real one lacks, and can choose the wrong order."], "values": {"formation_energy_eV_per_atom": -0.851, "energy_above_hull_meV_per_atom": 277, "cohesive_energy_eV_per_atom": 3.84, "band_gap_eV": 0.0, "states_at_fermi_level_per_eV_per_atom": 0.31, "unenhanced_sommerfeld_coefficient_mJ_per_K2_per_mol_of_atoms": 0.74, "density_g_per_cm3": 10.33, "volume_Å3_per_atom": 14.71, "magnetic_order": "antiferromagnetic", "kind_of_order_is_decided_in_this_method": true, "net_moment_μB_per_formula_unit": 0.0, "formation_energy_with_spin_orbit_eV_per_atom": -0.852, "band_gap_with_spin_orbit_eV": 0.0, "states_at_fermi_level_with_spin_orbit_per_eV_per_atom": 0.31, "dimensions_of_bonding": 3, "is_polar": true, "nearest_neighbours_Å": {"Ni–F": 2.02, "Ni–Au": 2.63}, "neighbours": {"Ni": "3 F (2 at 2.02 and 1 at 2.05 Å) and 4 Au (2 at 2.63 and 2 at 2.75 Å)", "Au": "4 Ni (2 at 2.63 and 2 at 2.75 Å) and 4 Au (2 at 2.66 and 2 at 2.81 Å)", "F": "3 Ni (2 at 2.02 and 1 at 2.05 Å)"}, "shortest_distances_of_other_pairs_Å": {"Ni–Ni": 2.81}, "lowest_mixture_of_other_formulas": [{"formula": "NiF2", "space_group": "P4_2/mnm", "share_of_atoms": 0.5, "formation_energy_eV_per_atom": -2.256, "structure_is_from": "the Materials Project"}, {"formula": "Au", "share_of_atoms": 0.333}, {"formula": "Ni", "share_of_atoms": 0.167}], "energy_above_that_mixture_meV_per_atom": 277}, "structure": {"cell": {"a": 2.806, "b": 12.073, "c": 5.212}, "sites": [["Ni", "4a", 0, 0.1529, 0], ["Au", "4a", 0, 0.4777, 0.2005], ["F", "4a", 0, 0.2644, 0.7041]], "relaxed_in": "r²SCAN", "before_relaxation": {"source": "a calculated one from the Alexandria database", "space_group": "Cmc2_1", "cell": {"a": 2.865, "b": 12.424, "c": 5.299}, "sites": [["Ni", "4a", 0, 0.1556, 0], ["Au", "4a", 0, 0.4819, 0.2095], ["F", "4a", 0, 0.2594, 0.6844]]}}, "notes_on_the_results": {"notes": ["Through its 3 F, Ni shares corners with 6 Ni (Ni–F–Ni 88 to 136°). That count leaves out Au."]}, "run_times": {"relaxation_and_ground_state": ["The learned potential PET-OMat, first guess at the structure, which DFT may not use (6 atoms): 12 s on 4 vCPUs (AMD EPYC).", "r²SCAN single point, 11 runs (6 atoms): from 11 s (135 k-points, spin-polarised) to 47 s (960 k-points, spin-polarised) on 4 vCPUs (AMD EPYC), summing to 4.5 min.", "r²SCAN single point, 16 runs (spin-polarised): from 10 s (12 atoms, 324 k-points, light settings) to 33 s (12 atoms, 320 k-points, light settings) on 16 vCPUs, summing to 4.2 min.", "r²SCAN relaxation, 3 runs (6 atoms, spin-polarised): from 18 s (400 k-points, 7 steps) to 39 s (960 k-points, 4 steps) on 16 vCPUs, summing to 84 s.", "r²SCAN single point with band energies (6 atoms, 960 k-points, bands at 687 k-points, spin-polarised): 40 s on 16 vCPUs (AMD EPYC).", "r²SCAN single point with density of states (6 atoms, 300 k-points, 2,400-point k-mesh for the density of states, spin-polarised): 21 s on 16 vCPUs (AMD EPYC).", "r²SCAN+SOC single point with density of states (6 atoms, 300 k-points, 2,400-point k-mesh for the density of states): 52 s on 16 vCPUs (AMD EPYC).", "Together these used 2.3 vCPU-hours."]}}